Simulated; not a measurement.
{"fragment": "Ru(CO)4", "formula": "RuC4O4", "face": "Ru(0001)", "about": "Part of a network of reactions for the thermal atomic layer deposition of Ru on itself. The slab was cut from the crystal at rev-vdW-DF2's lattice (a = 2.711, c = 4.276 Å), and is 6.4 Å thick, with its lowest 50% of atoms held. In rev-vdW-DF2's tests of this slab with Cl, CO and an adatom, a finer k-mesh than the energies' moved an energy of adsorption by up to 0.01 eV (0.5%), a wider cell (where the site was the same) by 0.01 eV (0.6%), and more held layers by 0.07 eV (3.3%), where the percentages are of those energies' mean size.", "method": "Plane-wave PAW DFT. rev-vdW-DF2 made the structures and vibrations, from starts that learned potentials proposed, and r²SCAN+rVV10, optB88-vdW and RPBE are single points on those structures. optB88-vdW is close kin to rev-vdW-DF2, so their agreement shows little, and RPBE has no dispersion, so it binds large fragments too weakly. A star marks what is adsorbed. Each fragment is alone in its cell on a clean face, where a film that grows is crowded and rough. Energies are electronic, with no zero-point energy unless they say so. The slab is Ru64, with its lowest 32 atoms held, in a cell of 1.02 nm² by 25 Å, with a dipole correction. Its k-mesh is 2×2 shifted for structures and 3×3 shifted for energies, which are extrapolated from a Gaussian smearing of 0.2 eV. Each energy had a search for lower electronic states. rev-vdW-DF2's also tested for a magnet, and the other methods have spin only where it found one. Free molecules and solids were relaxed in rev-vdW-DF2 too, in cells and meshes of their own, and each method has one cutoff for them and the slab. Atoms count as bonded within 1.22 times the sum of their covalent radii plus 0.1 Å, and hollows of different stacking aren't told apart. Wavenumbers are with the slab held still, so by the reduced mass the stretch of a bond to one of its atoms is too low, by up to about half where that atom is much the lighter.", "search": "The learned potential PET-MAD relaxed 112 starts, which were made by bringing the free molecule down onto the face, and as that could put its centre on the slab, 72 more that were docked. It then tried 96 changes to the lowest. Another learned potential relaxed 144 more starts. DFT relaxed 5 of the proposed structures.", "known_errors": ["Against 9 binding energies of H, O and small molecules on Ru, Rh and Ir, derived from measurements, the mean absolute error was 0.33 eV (29% of the mean size) in rev-vdW-DF2, 0.49 (43%) in r²SCAN+rVV10, 0.33 (29%) in optB88-vdW and 0.29 (25%) in RPBE. In rev-vdW-DF2, all of them were too strong. RPBE's error is mostly that of NH₃ and two alkanes, which it binds too weakly or not at all. In rev-vdW-DF2, 7 differences between them of over 0.2 eV (0.61 on average) were 25% off, and 100% had the right sign. So rev-vdW-DF2 missed our pass mark (0.2 eV and 25%, with differences under 50% off and 85% right in sign). Trends between faces are barely tested. No measured case had a halogen, a precursor or a large ligand, or was on Mo or a compound.", "In all 26 whole reactions that were checked against tabulated enthalpies (of metal halides, carbonyls and RuO₄), all four methods put the way from the gaseous precursor to the film too far uphill, by a mean 1.6 to 1.9 eV a molecule (47% to 57% of the mean size). Their spread doesn't show this error, and how it's shared among the steps is unknown.", "A random 75 early fragments were searched again, about three times as hard and from another seed. In rev-vdW-DF2 that found a state over 0.1 eV lower (3% of a mean formation energy) in 6 of them, by at most 0.8 eV. The larger ones among them had had about 50 to 65 starts on PET-MAD, where later ones have 112."], "first_starts_that_became_something_else_on_PET-MAD": {"Ru(CO)3* + CO*": 12, "Ru(CO)2* + 2 CO*": 6}, "adsorption_energy_eV": {"reaction": "Ru(CO)4(g) → Ru(CO)4*", "rev-vdW-DF2": -4.19, "r²SCAN+rVV10": -4.85, "optB88-vdW": -3.91, "RPBE": -2.11, "range": "2.74 eV, 73% of their mean size (0.94 eV without RPBE)", "signs": "agree"}, "formation_energy_eV": {"reaction": "Ru(solid) + 4 CH4(g) + 4 H2O(g) → Ru(CO)4* + 12 H2(g)", "rev-vdW-DF2": 4.84, "r²SCAN+rVV10": 5.38, "optB88-vdW": 4.67, "RPBE": 6.74, "range": "2.07 eV, 38% of their mean size (0.71 eV without RPBE)", "signs": "agree"}, "desorption": {"about": "Whole, by detailed balance with an ideal gas, assuming that every collision sticks with no barrier, on 15 sites a nm². It may react sooner. The adsorbate's atoms vibrate harmonically on a rigid slab, with imaginary modes and those under 50 cm⁻¹ raised to that, which understates the entropy of what is loosely bound.", "°C": [200, 300, 400], "rev-vdW-DF2_zero_point_change_on_adsorbing_eV": -0.05, "free_energy_of_adsorption_at_10_Pa_eV": {"rev-vdW-DF2": [-2.7, -2.39, -2.07], "r²SCAN+rVV10": [-3.37, -3.05, -2.74], "optB88-vdW": [-2.42, -2.11, -1.8], "RPBE": [-0.63, -0.31, 0.0]}, "log10_rate_constant_per_s": {"rev-vdW-DF2": [-25.0, -17.3, -11.9], "r²SCAN+rVV10": [-32.2, -23.2, -16.9], "optB88-vdW": [-22.1, -14.8, -9.8], "RPBE": [-2.9, 1.0, 3.7], "range": [29.3, 24.2, 20.6], "range_without_RPBE": [10.1, 8.4, 7.1]}}, "in_rev-vdW-DF2": {"bonded": "Ru to 3 Ru; C to 2 Ru (×2); O to 1 Ru (×2); C to 3 Ru", "bonds_to_the_slab_Å": {"Ru1–Ru(s)": [2.66, 2.77, 2.83], "C4–Ru(s)": [2.08, 2.38], "O5–Ru(s)": [2.21], "C6–Ru(s)": [2.03, 2.1, 2.11], "C8–Ru(s)": [2.1, 2.3], "O9–Ru(s)": [2.23]}, "own_bonds_Å": {"Ru1–C2": 1.91, "C2–O3": 1.15, "Ru1–C4": 1.96, "C4–O5": 1.24, "Ru1–O7": 2.23, "C6–O7": 1.25, "Ru1–C8": 1.94, "C8–O9": 1.24}, "bader_charge_e": -1.27, "bader_charges_e": {"Ru1": 0.71, "C2": 0.93, "O3": -1.09, "C4": 0.48, "O5": -1.07, "C6": 0.4, "O7": -1.06, "C8": 0.51, "O9": -1.07}, "work_function_eV": {"clean": 5.3, "with_it": 5.78}, "d_band_centre_of_the_bonded_atoms_when_clean_eV": -1.46, "largest_move_of_a_slab_atom_Å": 0.14, "wavenumbers_cm-1": "51 54 85 109 122 143 159 163 265 274 283 288 300 342 357 369 380 399 443 448 485 489 571 1398 1460 1487 1997", "poses_and_their_eV_above_it_on_the_structures_mesh": [["Ru to 3 Ru; C to 2 Ru (×2); O to 1 Ru (×2); C to 3 Ru", 0.0], ["Ru to 3 Ru; C to 1 Ru (×2)", 0.13], ["Ru to 3 Ru; C to 3 Ru; C to 2 Ru; O to 1 Ru", 0.21], ["Ru to 3 Ru; C to 1 Ru; O to 1 Ru (×2); C to 2 Ru", 0.35]], "structure_Å": "Ru1 0.00 0.00 2.31; C2 -0.53 -0.17 4.14; O3 -0.91 -0.33 5.22; C4 -1.42 1.23 1.76; O5 -2.50 1.70 2.17; C6 2.48 -0.02 1.40; O7 2.20 0.15 2.61; C8 -0.67 -1.74 1.76; O9 -0.64 -2.89 2.19; Ru(s) -1.61 -0.81 0.13; Ru(s) 1.10 -0.81 0.03; Ru(s) -0.28 1.59 0.06; Ru(s) -3.00 1.57 0.02; Ru(s) 3.83 -0.80 0.10; Ru(s) 2.42 1.61 0.06; Ru(s) -0.27 -3.18 0.01"}, "doubts": ["Some of these results are doubtful; see the notes after them."], "notes_on_the_results": {"doubts": ["It has a ligand that touches its Ru only by another atom than the usual C, which is 2.64 Å away.", "In DFT 1 of its 5 starts didn't stay whole, and the lowest of those became Ru(CO)3* + CO*, so this minimum may be a high and short-lived one, whose energy is no guide to how strongly the face binds it."]}, "run_times": ["a search for a fragment's poses with the learned potential PET-MAD (73 atoms): 1,491 s on 16 vCPUs (AMD EPYC).", "relaxations with a learned potential, and not DFT (73 atoms): 14 s on one shared H100.", "rev-vdW-DF2 relaxation of a slab, 6 runs (64 to 73 atoms): 29 to 358 s each on 16 vCPUs (AMD EPYC).", "rev-vdW-DF2 single point on a slab, with a search for lower electronic states, 3 runs (64 to 73 atoms): 18 to 360 s each on 16 vCPUs (AMD EPYC).", "r²SCAN+rVV10 single point on a slab, with a search for lower electronic states, 2 runs (64 to 73 atoms): 115 to 231 s each on 16 vCPUs (AMD EPYC).", "optB88-vdW single point on a slab, with a search for lower electronic states, 2 runs (64 to 73 atoms): 35 to 88 s each on 16 vCPUs (AMD EPYC).", "RPBE single point on a slab, with a search for lower electronic states, 2 runs (64 to 73 atoms): 31 to 61 s each on 16 vCPUs (AMD EPYC).", "rev-vdW-DF2 force constants of an adsorbate by finite differences in the DFT code, 2 runs (73 atoms): 528 to 548 s each on 16 vCPUs (AMD EPYC)."]}